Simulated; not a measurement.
{"layers_of": "C", "formula": "C", "series": "Only the coverage changes.", "face": "Mo₅Si₃(110)", "about": "Part of a network of reactions for the thermal atomic layer deposition of Mo5Si3 on itself. The slab was cut from the crystal at rev-vdW-DF2's lattice (a = 9.661, c = 4.905 Å), and is 6.8 Å thick, with its lowest 39% of atoms held and Si outermost. In rev-vdW-DF2 it had the lowest surface energy of 18 endings of 3 low-index faces that aren't polar, each in its smallest cell, at chemical potentials midway between those of the film's equilibria with its two neighbouring solids. In rev-vdW-DF2's tests of this slab with Cl, CO and an adatom, a finer k-mesh than the energies' moved an energy of adsorption by up to 0.01 eV (0.7%), a wider cell (where the site was the same) by 0.010 eV (0.5%), and more held layers by 0.11 eV (5.8%), where the percentages are of those energies' mean size.", "method": "Plane-wave PAW DFT in our DFT code. rev-vdW-DF2 made the structures and vibrations, from starts that learned potentials proposed, and r²SCAN+rVV10, optB88-vdW and RPBE are single points on those structures. optB88-vdW is close kin to rev-vdW-DF2, so their agreement shows little. RPBE has no dispersion, so it binds large fragments too weakly, to the slab and to each other. A star marks what is adsorbed. Energies are electronic, with no zero-point energy unless they say so. PET-MAD ran with D3 dispersion. The slab is Mo30Si24, with its lowest 21 atoms held, in a cell of 1.01 nm² by 22.5 Å, with a dipole correction. Its k-mesh is 2×2 shifted for structures and 3×3 for energies, which are extrapolated from a Gaussian smearing of 0.2 eV. Each energy had a search for lower electronic states. rev-vdW-DF2's also tested for a magnet, and the other methods have spin only where it found one. Each layer is the lowest that was found with every copy whole and touching the slab, and with no atom of the slab over about 1.8 Å from its site. It has to repeat with the cell, so an order that doesn't fit is missed. Copies may not come within bonding distance, of about 1.25 single bonds, except by metal, Si or B atoms, or as bare P. Nothing here tests a layer against breaking up, or against a compound of the film.", "known_errors": ["Against 9 binding energies of H, O and small molecules on Ru, Rh and Ir, derived from measurements, the mean absolute error was 0.33 eV (29% of the mean size) in rev-vdW-DF2, 0.49 (43%) in r²SCAN+rVV10, 0.33 (29%) in optB88-vdW and 0.29 (25%) in RPBE. In rev-vdW-DF2, all of them were too strong. RPBE's error is mostly that of NH₃ and two alkanes, which it binds too weakly or not at all. In rev-vdW-DF2, 7 differences between them of over 0.2 eV (0.61 on average) were 25% off, and 100% had the right sign. So rev-vdW-DF2 missed our pass mark (0.2 eV and 25%, with differences under 50% off and 85% right in sign). Trends between faces are barely tested. No measured case had a halogen, a precursor or a large ligand, or was on Mo or a compound.", "Against the 7 densest layers seen in vacuum on Ru and Rh, the mean absolute error was 0.10 of a layer (17% of the mean size) in rev-vdW-DF2, 0.14 (23%) in r²SCAN+rVV10, 0.10 (17%) in optB88-vdW and 0.08 (14%) in RPBE. Ours end where one more molecule binds by under 30 kT, partly at assumed temperatures, and Cl's and Br's were 56% and 31% too dense in rev-vdW-DF2, though slow sticking may limit the measured ones. Against 2 measured falls of binding with coverage on Ru, the mean absolute error was 0.18 eV (41% of the mean size) in rev-vdW-DF2, 0.15 (34%) in r²SCAN+rVV10, 0.18 (40%) in optB88-vdW and 0.07 (16%) in RPBE. So rev-vdW-DF2 met our pass mark (20% in the layers, and 0.2 eV and 50% in the falls). No measured case was of a large ligand, or on Mo or a compound.", "For 42 random fragments and faces, a search twice as long from another seed differed by 0.010 eV a copy on average over 216 counts (4% of their mean change with coverage), and 0.24 at worst, where no atom of the slab had moved by over 0.8 Å. Where one had, it was 0.037 eV a copy on average over 69 counts (11% of their mean change with coverage), and 0.23 at worst.", "In 54 random cases with no spin in the narrower cells, VASP's r²SCAN+rVV10 gave the changes in a copy's mean energy with coverage within 0.011 eV of this program's on average (2.4% of their mean size), and 0.05 eV at worst."], "search": "At each count the learned potential PET-MAD began 64 to 96 relaxations, of ordered and random arrangements and of changes to the lowest. Another learned potential also ranked the lowest, with short anneals. DFT relaxed up to 4 of each count, and a lower one may exist.", "reaction": "CH4(g) → C* + 2 H2(g)", "how_to_read": "A further copy's energy is the mean for those added since the row before. Structures have z from the clean slab's highest atom. Only the last listed copy vibrates, with everything else still, and it needn't be a typical one.", "clean_face_in_rev-vdW-DF2": {"sides_Å": [[10.04, 0.0], [-0.74, 10.01]], "repeats_of_its_smallest_cell": 3, "work_function_eV": 4.92, "highest_atoms_Å": "Mo 1.76 9.10 -2.03; Mo 5.35 5.76 -2.03; Mo 8.95 2.43 -2.03; Mo 5.74 2.58 -2.03; Mo 8.59 9.25 -2.03; Mo 2.15 5.92 -2.03; Si 4.12 0.83 -0.90; Si 6.97 7.51 -0.90; Si 0.53 4.17 -0.90; Mo 3.24 3.49 -1.02; Mo 6.84 0.16 -1.02; Mo -0.35 6.83 -1.02; Mo 1.40 1.51 -1.02; Mo 4.26 8.19 -1.02; Mo 7.85 4.85 -1.02; Si 0.16 9.18 0.00; Si 3.75 5.84 0.00; Si 7.34 2.50 0.00; Si 1.95 7.51 0.00; Si 5.55 4.17 0.00; Si 9.14 0.83 0.00"}, "layers": [{"copies": 1, "per_nm²": 1.0, "each_further_copy_eV": {"rev-vdW-DF2": 2.12, "r²SCAN+rVV10": 2.29, "optB88-vdW": 2.11, "RPBE": 2.44, "range": "0.33 eV, 15% of their mean size (0.18 eV without RPBE)", "signs": "agree"}, "in_rev-vdW-DF2": {"copies_by_their_bonds": {"C to 2 Mo and 1 Si": 1}, "bonds_to_the_slab_Å": {"C–Mo": "1.98", "C–Si": "1.89"}, "mean_bader_charge_e": -1.4, "work_function_eV": 5.02, "largest_move_of_a_slab_atom_Å": 0.17, "the_last_copy's_wavenumbers_cm-1": "491 515 601", "structure_Å": "C 1.64 3.14 0.17"}}, {"copies": 4, "per_nm²": 4.0, "each_further_copy_eV": {"rev-vdW-DF2": 2.38, "r²SCAN+rVV10": 2.57, "optB88-vdW": 2.37, "RPBE": 2.73, "range": "0.36 eV, 14% of their mean size (0.20 eV without RPBE)", "signs": "agree"}, "mean_of_all_copies_eV": {"rev-vdW-DF2": 2.32, "r²SCAN+rVV10": 2.5, "optB88-vdW": 2.31, "RPBE": 2.66}, "in_rev-vdW-DF2": {"copies_by_their_bonds": {"C to 2 Mo and 1 Si": 3, "C to 2 Mo and 2 Si": 1}, "bonds_to_the_slab_Å": {"C–Mo": "1.97 to 2.19", "C–Si": "1.82 to 1.89"}, "to_the_nearest_other_copy_Å": "3.00 to 4.81", "mean_bader_charge_e": -1.55, "work_function_eV": 5.19, "largest_move_of_a_slab_atom_Å": 0.29, "the_last_copy_is_bonded": "C to 2 Mo and 1 Si", "the_last_copy's_wavenumbers_cm-1": "489 539 656", "structure_Å": "C 1.50 3.21 0.13; C 4.65 2.69 -0.09; C 8.03 6.50 0.16; C 4.51 9.77 0.13"}}, {"copies": 6, "per_nm²": 6.0, "mean_of_all_copies_eV": {"rev-vdW-DF2": 2.3, "r²SCAN+rVV10": 2.52, "optB88-vdW": 2.28, "RPBE": 2.65}, "in_rev-vdW-DF2": {"copies_by_their_bonds": {"C to 2 Mo and 1 Si": 2, "C to 4 Mo and 1 Si": 1, "C to 2 Mo and 2 Si": 1, "C to 1 Mo and 2 Si": 1, "C to 3 Mo and 2 Si": 1}, "bonds_to_the_slab_Å": {"C–Mo": "1.92 to 2.31", "C–Si": "1.77 to 2.11"}, "to_the_nearest_other_copy_Å": "2.68 to 3.35", "copies_under_a_slab_atom": 2, "mean_bader_charge_e": -1.61, "work_function_eV": 5.18, "largest_move_of_a_slab_atom_Å": 1.68, "the_last_copy_is_bonded": "C to 3 Mo and 2 Si", "the_last_copy's_wavenumbers_cm-1": "345 453 569", "structure_Å": "C 1.02 2.95 -1.25; C 3.42 1.87 0.28; C 7.95 6.49 0.15; C 4.72 9.64 0.26; C 3.37 4.47 0.95; C 5.81 3.98 -0.40"}}, {"copies": 8, "per_nm²": 8.0, "mean_of_all_copies_eV": {"rev-vdW-DF2": 2.28, "r²SCAN+rVV10": 2.5, "optB88-vdW": 2.25, "RPBE": 2.62}, "in_rev-vdW-DF2": {"copies_by_their_bonds": {"C to 3 Mo and 2 Si": 3, "C to 1 Mo and 2 Si": 3, "C to 4 Mo and 1 Si": 1, "C to 2 Mo and 3 Si": 1}, "bonds_to_the_slab_Å": {"C–Mo": "1.96 to 2.34", "C–Si": "1.80 to 2.08"}, "to_the_nearest_other_copy_Å": "2.83 to 3.25", "copies_under_a_slab_atom": 3, "mean_bader_charge_e": -1.93, "work_function_eV": 5.01, "largest_move_of_a_slab_atom_Å": 1.51, "the_last_copy_is_bonded": "C to 2 Mo and 3 Si", "the_last_copy's_wavenumbers_cm-1": "337 410 739", "structure_Å": "C 0.21 9.71 -0.36; C 7.43 4.08 0.91; C 1.99 3.71 -1.13; C 0.31 7.18 0.91; C 4.21 4.43 1.13; C 8.41 1.07 -0.24; C 5.48 1.83 -0.20; C 5.73 6.61 0.07"}}, {"copies": 10, "per_nm²": 9.9, "mean_of_all_copies_eV": {"rev-vdW-DF2": 2.29, "r²SCAN+rVV10": 2.51, "optB88-vdW": 2.26, "RPBE": 2.65}, "in_rev-vdW-DF2": {"copies_by_their_bonds": {"C to 1 Mo and 2 Si": 3, "C to 4 Mo and 1 Si": 2, "C to 3 Mo and 2 Si": 2, "C to 2 Mo and 2 Si": 2, "C to 2 Mo and 3 Si": 1}, "bonds_to_the_slab_Å": {"C–Mo": "1.93 to 2.40", "C–Si": "1.78 to 2.09"}, "to_the_nearest_other_copy_Å": "2.61 to 3.24", "copies_under_a_slab_atom": 6, "mean_bader_charge_e": -1.92, "work_function_eV": 4.88, "largest_move_of_a_slab_atom_Å": 1.39, "the_last_copy_is_bonded": "C to 1 Mo and 2 Si", "the_last_copy's_wavenumbers_cm-1": "543 633 676", "structure_Å": "C 2.01 7.65 -0.64; C 5.52 1.80 -0.14; C 0.07 9.87 -0.45; C 8.36 1.42 0.09; C 5.18 6.71 0.16; C -0.20 7.17 1.06; C 7.38 4.35 0.95; C 7.46 8.84 -0.06; C 2.01 3.73 -1.17; C 4.20 4.25 1.16"}}, {"copies": 12, "per_nm²": 11.9, "mean_of_all_copies_eV": {"rev-vdW-DF2": 2.38, "r²SCAN+rVV10": 2.6, "optB88-vdW": 2.38, "RPBE": 2.75}, "in_rev-vdW-DF2": {"copies_by_their_bonds": {"C to 2 Mo and 1 Si": 3, "C to 1 Mo and 2 Si": 2, "C to 4 Mo and 1 Si": 2, "C to 3 Mo and 2 Si": 2, "C to 2 Mo and 2 Si": 1, "C to 4 Mo and 2 Si": 1, "C to 2 Mo and 3 Si": 1}, "bonds_to_the_slab_Å": {"C–Mo": "1.96 to 2.46", "C–Si": "1.79 to 1.98"}, "to_the_nearest_other_copy_Å": "2.61 to 3.17", "copies_under_a_slab_atom": 6, "mean_bader_charge_e": -1.77, "work_function_eV": 5.41, "largest_move_of_a_slab_atom_Å": 1.49, "the_last_copy_is_bonded": "C to 3 Mo and 2 Si", "the_last_copy's_wavenumbers_cm-1": "432 547 791", "structure_Å": "C -0.17 2.36 0.04; C 4.43 4.28 1.10; C 8.03 6.70 0.41; C 0.06 5.64 -1.18; C 5.77 8.59 0.22; C -0.20 9.60 -0.31; C 2.22 3.58 -1.22; C 2.55 1.32 0.80; C 2.73 9.01 -0.12; C 0.88 7.79 1.48; C 7.31 3.31 -0.40; C 5.45 1.51 -0.06"}}, {"copies": 13, "per_nm²": 12.9, "mean_of_all_copies_eV": {"rev-vdW-DF2": 2.44, "r²SCAN+rVV10": 2.65, "optB88-vdW": 2.43, "RPBE": 2.8}, "in_rev-vdW-DF2": {"copies_by_their_bonds": {"C to 1 Mo and 2 Si": 3, "C to 2 Mo and 1 Si": 3, "C to 4 Mo and 1 Si": 2, "C to 3 Mo and 2 Si": 2, "C to 2 Mo and 2 Si": 1, "C to 4 Mo and 2 Si": 1, "C to 2 Mo and 3 Si": 1}, "bonds_to_the_slab_Å": {"C–Mo": "1.89 to 2.37", "C–Si": "1.77 to 1.92"}, "to_the_nearest_other_copy_Å": "2.65 to 3.19", "copies_under_a_slab_atom": 6, "mean_bader_charge_e": -1.8, "work_function_eV": 5.39, "largest_move_of_a_slab_atom_Å": 1.54, "the_last_copy_is_bonded": "C to 1 Mo and 2 Si", "the_last_copy's_wavenumbers_cm-1": "440 558 804", "structure_Å": "C -0.11 2.42 -0.04; C 4.45 4.34 1.12; C 8.05 6.69 0.42; C 0.07 5.67 -1.18; C 5.75 8.40 0.16; C -0.13 9.63 -0.31; C 2.29 3.67 -1.20; C 2.57 1.35 0.83; C 2.73 9.03 -0.13; C 0.90 7.79 1.47; C 7.32 3.32 -0.34; C 5.40 1.52 -0.03; C 7.79 0.63 1.21"}}], "denser_layers": "With 14 copies PET-MAD's relaxations left no such layer: two copies came within bonding distance (64 starts). DFT didn't try that count. So the last row is where the search ended, and a real layer may saturate before or after it.", "unevenness": "In rev-vdW-DF2 these counts lie above patches of a thinner and a denser layer: 4 (0.24 eV a cell), 6 (0.18 eV a cell). Either the copies gather into islands, or the denser layer rebuilds the face, or the cell or the search missed a lower arrangement.", "whether_the_methods_agree_on_further_copies": {"margin_eV": 0.05, "on_each_member's_sign": {"agree": 2, "disagree": 0}, "on_each_pair's_order": {"agree": 1, "disagree": 0}}, "doubts": ["Some of these results are doubtful; see the notes after them."], "notes_on_the_results": {"doubts": ["With 6, 8, 10, 12, 13 in the cell, atoms of the slab move by up to 1.7 Å, which the listed structures don't show. So those energies include a lifting of atoms or a rebuilding of the face, which wasn't searched for itself. They can lie several eV a cell above the lowest, so no further copy's energy is listed between such a row and the next."]}, "run_times": ["a search for a fragment's layers with the learned potential PET-MAD (69 atoms): 1,657 s on 16 vCPUs (AMD EPYC).", "anneals by molecular dynamics, and relaxations with a learned potential, and not DFT, 7 runs (55 to 67 atoms): 21 to 133 s each on one shared H100.", "relaxations with a learned potential, and not DFT, 7 runs (55 to 67 atoms): 1 s each on one shared H100.", "rev-vdW-DF2 relaxation of a slab in our DFT code, 27 runs (54 to 67 atoms): 20 to 232 s each on 16 vCPUs (AMD EPYC, Intel Xeon).", "rev-vdW-DF2 single point on a slab in our DFT code, with a search for lower electronic states, 9 runs (54 to 67 atoms): 14 to 584 s each on 16 vCPUs (AMD EPYC, Intel Xeon).", "r²SCAN+rVV10 single point on a slab in our DFT code, with a search for lower electronic states, 8 runs (54 to 67 atoms): 90 to 172 s each on 16 vCPUs (AMD EPYC, Intel Xeon).", "optB88-vdW single point on a slab in our DFT code, with a search for lower electronic states, 8 runs (54 to 67 atoms): 19 to 81 s each on 16 vCPUs (AMD EPYC, Intel Xeon).", "RPBE single point on a slab in our DFT code, with a search for lower electronic states, 8 runs (54 to 67 atoms): 16 to 81 s each on 16 vCPUs (AMD EPYC, Intel Xeon).", "rev-vdW-DF2 force constants of an adsorbate by finite differences in our DFT code, 7 runs (55 to 67 atoms): 53 to 204 s each on 16 vCPUs (AMD EPYC, Intel Xeon)."]}